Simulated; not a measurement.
{"formula": "Ni4Pd3Pt2", "space_group": "C2/m", "property": "band gap", "method": {"name": "HSE06, without phonons or spin–orbit coupling", "program": "dft", "known_error": "In our tests HSE06 closed several narrow gaps, of up to 0.3 eV, and an optical one of 0.75 eV. A zero can also be false where the real crystal has a lower symmetry."}, "notes": ["The remaining notes are on the crystal's structure and ground state.", "r²SCAN can give a metal moments that are too large, or that the real one lacks, and can choose the wrong order."], "values": {"band_gap_eV": 0.0}, "structure": {"cell": {"a": 8.191, "b": 3.83, "c": 7.932, "beta": 105.36}, "sites": [["Ni", "4i", 0.0004, 0, 0.6682], ["Ni", "4i", 0.3364, 0, 0.1122], ["Pd", "2a", 0, 0, 0], ["Pd", "4i", 0.3343, 0, 0.4371], ["Pt", "4i", 0.3287, 0, 0.7842]], "relaxed_in": "r²SCAN", "starting_structure": "a calculated one from the Alexandria database"}, "ground_state": {"method": "r²SCAN", "program": "dft", "energy_above_hull_meV_per_atom": 31, "band_gap_eV": 0.0, "band_gap_with_spin_orbit_eV": 0.0, "magnetic_order": "ferromagnetic"}, "notes_on_the_results": {"notes": ["Neither spin has a gap at the Fermi level in HSE06."]}, "run_times": {"this_property": ["HSE06 single point with band energies (9 atoms, 144 k-points, bands at 14 k-points, spin-polarised): 91 s on 16 vCPUs (AMD EPYC).", "HSE06 single point (9 atoms, 144 k-points, spin-polarised): 61 s on 16 vCPUs (AMD EPYC).", "Together these used 41 vCPU-minutes."]}}